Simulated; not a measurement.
{"formula": "NaTaS6", "space_group": "Cc", "property": "spin–orbit splittings at the band edges", "method": {"name": "r²SCAN with spin–orbit coupling", "program": "dft", "known_error": "In our tests on 11 semiconductors with no atom heavier than tellurium, r²SCAN's split-off energies were typically 5% under the measured ones (in Carrier and Wei, arXiv:cond-mat/0403409), while its gaps are usually too narrow, and its spin splittings have had only one test against measurement (Sakano et al., arXiv:1205.3005)."}, "notes": ["The bands, and so the gap, were made self-consistent with spin–orbit coupling, with no atom moved.", "Coordinates of k are in the reciprocal axes of the conventional cell.", "The remaining notes are on the crystal's structure and ground state.", "The gap in r²SCAN is typically 20 to 30% too narrow, by our tests."], "values": {"r²SCAN_gap_without_the_coupling_eV": 2.12, "r²SCAN_gap_with_the_coupling_eV": 2.09, "valence_top_at": "near k = (0.52, 0.02, −0.01)", "conduction_bottom_at": "near k = (0.17, 0, 0.29)", "valence_spin_splitting_meV": 4, "conduction_spin_splitting_meV": 29}, "structure": {"cell": {"a": 7.593, "b": 12.772, "c": 7.19, "beta": 97.61}, "sites": [["Na", "4a", 0, 0.1679, 0], ["Ta", "4a", 0.0108, 0.4858, 0.2502], ["S", "4a", 0.1074, 0.3625, 0.5162], ["S", "4a", 0.1588, 0.39, 0.0064], ["S", "4a", 0.2612, 0.0253, 0.4677], ["S", "4a", 0.314, 0.14, 0.28], ["S", "4a", 0.3348, 0.4707, 0.1974], ["S", "4a", 0.404, 0.1945, 0.8235]], "relaxed_in": "r²SCAN", "starting_structure": "a guess, made by putting other elements into another crystal's structure, and relaxing or resizing it with learned potentials"}, "ground_state": {"method": "r²SCAN", "program": "dft", "energy_above_hull_meV_per_atom": 10, "magnetic_order": "none"}, "notes_on_the_results": {"notes": ["Without the coupling, neither edge is a threefold level that lies clear of the other bands, so no split-off energy is given.", "Spins at the valence edge: the band's two branches lie 3.8 meV apart. The edge is a valley away from the k-points at which time reversal makes them meet, so it has no linear coefficient. Of such points the band comes nearest to the edge at the zone-boundary point k = (0.5, 0.5, 0), 24 meV lower, near which its branches part by 2αk, with α of 0.08 eV Å roughly along [1 0 −1], under 0.05 roughly along [1 0 1], and next to nothing at right angles to both.", "Spins at the conduction edge: the band's two branches lie 29 meV apart, with their spins along [0 1 0]. The edge is a valley away from the k-points at which time reversal makes them meet, so it has no linear coefficient. Of such points the band comes nearest to the edge at the zone-boundary point k = (0.5, 0.5, 0), 83 meV higher, near which its branches part by 2αk, with α of 0.34 eV Å roughly along [0 1 3], 0.10 roughly along [1 0 0], and next to nothing at right angles to both."]}, "run_times": {"this_property": ["r²SCAN+SOC single point with band energies (16 atoms, 30 k-points, with a search for the band edges over many further k-points): 1.9 min on 16 vCPUs (Intel Xeon)."]}}